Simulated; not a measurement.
{"formula": "WCoRh2", "space_group": "Amm2", "property": "magnetic ground state among collinear orders", "method": {"name": "r²SCAN", "program": "dft", "known_error": "On metals of V to Ni other than oxides and halides in our tests, it told rightly whether a magnet has a net moment or is an antiferromagnet in 82 of 96, made strong magnets' net moments 14% too large on average, and gave moments to 13 of 22 that have no magnetic order. Its competing phases and elements may have used any of our builds. Put on one zero, their energies agreed within 0.13 meV per atom in nine of ten, but about one magnetic run in fifty ended in another state."}, "notes": ["The moments are spins alone, and a site's is that within a sphere whose radius is about 0.4 of its atom's shortest bond.", "A label such as W1 counts that element's sites, in the structure's order.", "The values with spin–orbit coupling rest on a further run, with no atom moved and the spins started along c. All the others leave it out.", "r²SCAN puts the magnetic metals Cr, Fe and Co too low in energy beside many of their compounds, so one that has been made can seem unstable, most of all where that element is among its competing phases.", "Plain r²SCAN's moments in the antiferromagnetic metals that we tested were about right where the measured ones are large, but 1 to 2 μB too high where those are about 2 μB or less. Plain r²SCAN also gives moments, small or large, to many metals that have no magnetic order."], "caution": "Some of these results are doubtful; see the notes after them.", "values": {"magnetic_order": "antiferromagnetic", "kind_of_order_is_decided_in_this_method": true, "net_moment_μB_per_formula_unit": 0.0, "site_moments_μB": {"W1": [0.04, -0.04], "W2": [0.11, -0.11], "Co": [1.64, -1.64], "Rh2": [0.11, -0.11], "Rh3": [0.12, -0.12]}, "with_spin_orbit": {"sizes_of_spin_moments_μB": {"Co": 1.63}}, "without_it_on_the_same_k_points": {"sizes_of_spin_moments_μB": {"Co": 1.64}}, "list_of_orders": [{"order": "the ground state's order (spins opposed in none of the Co–Co pairs at 2.68 Å, none at 2.70 Å, none at 4.29 Å and all at 4.65 Å)", "energy_meV_per_magnetic_atom": -11.1}, {"order": "spins opposed in none of the Co–Co pairs at 2.68 Å, none at 2.70 Å, none at 4.29 Å and half at 4.65 Å", "energy_meV_per_magnetic_atom": -6.6}, {"order": "parallel spins", "energy_meV_per_magnetic_atom": 0}, {"order": "spins opposed in all of the Co–Co pairs at 2.68 Å, none at 2.70 Å, none at 4.29 Å and half at 4.65 Å", "energy_meV_per_magnetic_atom": 47}]}, "structure": {"cell": {"a": 4.294, "b": 5.381, "c": 9.287}, "sites": [["W", "2a", 0, 0, 0], ["W", "2b", 0.5, 0, 0.3309], ["Co", "4d", 0, 0.2467, 0.2481], ["Rh", "2a", 0, 0, 0.4968], ["Rh", "2b", 0.5, 0, 0.834], ["Rh", "4e", 0.5, 0.2492, 0.0895]], "relaxed_in": "r²SCAN", "starting_structure": "a calculated one from the Open Quantum Materials Database"}, "ground_state": {"method": "r²SCAN", "program": "dft", "energy_above_hull_meV_per_atom": 49}, "notes_on_the_results": {"notes": ["By their coarse meshes of k-points, the list's energies can be several meV off.", "Spins are parallel out to 4.29 Å, and opposed in all of the Co–Co pairs at 4.64 Å and in none at 5.05 Å. The spins form alternating (001) layers, 4.6 Å apart.", "This is the lowest state found from 13 collinear starts. The list's distances and energies, per Co, are from rougher runs with fewer k-points, on the structure relaxed from parallel spins. With the two compared states relaxed and with the full k-points, this state lies 10.9 meV per Co below parallel spins. The list leaves out further states, from +53 up."]}}